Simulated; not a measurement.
{"formula": "Cs2HfBr6", "space_group": "Fm-3m", "property": "spin–orbit splittings at the band edges", "method": {"name": "r²SCAN with spin–orbit coupling", "program": "dft", "known_error": "In our tests on 11 semiconductors with no atom heavier than tellurium, r²SCAN's split-off energies were typically 5% under the measured ones (in Carrier and Wei, arXiv:cond-mat/0403409), while its gaps are usually too narrow, and its spin splittings have had only one test against measurement (Sakano et al., arXiv:1205.3005)."}, "notes": ["The bands, and so the gap, were made self-consistent with spin–orbit coupling, with no atom moved.", "The crystal has an inversion, which with time reversal keeps every level twofold, so no band's spins are split.", "The remaining notes are on the crystal's structure and ground state.", "The gap of a halide in r²SCAN+rVV10 is typically 25 to 35% too narrow, by our tests.", "With spin–orbit coupling a gap in r²SCAN+rVV10 is usually too narrow, so it needn't be nearer the real one than the gap without."], "values": {"r²SCAN_gap_without_the_coupling_eV": 3.62, "r²SCAN_gap_with_the_coupling_eV": 3.47, "valence_top_at": "Γ", "conduction_bottom_at": "Γ", "valence_spin_splitting_meV": 0, "valence_spin_splitting_coefficient_α_eV_Å": 0, "conduction_spin_splitting_meV": 0, "conduction_spin_splitting_coefficient_α_eV_Å": 0}, "structure": {"cell": {"a": 10.764}, "sites": [["Cs", "8c", 0.25, 0.25, 0.25], ["Hf", "4a", 0, 0, 0], ["Br", "24e", 0.2427, 0, 0]], "relaxed_in": "r²SCAN+rVV10", "starting_structure": "a calculated one from the Materials Project"}, "ground_state": {"method": "r²SCAN+rVV10", "program": "dft", "energy_above_hull_meV_per_atom": 0, "magnetic_order": "none"}, "notes_on_the_results": {"notes": ["Without the coupling, the valence edge at Γ is a threefold level. With it, the second pair of levels there lies under 1 meV lower than the first, and the third 96 meV lower. The closest fit to one threefold level has a split-off energy of 96 meV. That doesn't count as a value, since without the coupling another level lies only 197 meV beyond it, and may be among those pairs.", "Without the coupling, the conduction edge isn't a threefold level that lies clear of the other bands, so it gets no split-off energy."]}, "run_times": {"this_property": ["r²SCAN single point, 2 runs (9 atoms): 8 s (3×3×3 k-mesh) and 11 s (5×5×5 k-mesh) on 4 vCPUs (Intel Xeon).", "r²SCAN single point with band energies, 2 runs (9 atoms, 3×3×3 k-mesh): 12 s (bands at 11 k-points) and 14 s (bands at 21 k-points) on 4 vCPUs (Intel Xeon).", "r²SCAN+SOC single point with band energies (9 atoms, 3×3×3 k-mesh, with a search for the band edges over many further k-points): 5 s on 16 vCPUs (AMD EPYC).", "Together these used 4.3 vCPU-minutes."]}}